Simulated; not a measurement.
{"formula": "ZnBe2S3", "space_group": "Fdd2", "property": "point defect", "of": {"defect": "S vacancy", "site": ["S", "16b", 0.0161, 0.4212, 0.6233]}, "method": {"name": "HSE06 supercell at one k-point, with the atoms held where r²SCAN left them after a search in PBEsol, and corrected for its size", "program": "VASP 6.6.1, with our DFT code for the band gap and the permittivities, and pydefect 0.10.1 for the correction", "known_error": "Seven anion vacancies' levels were 0.5 eV from measured ones on average."}, "notes": ["Only the nearest neighbours are listed, so longer bonds may be left out.", "The remaining notes are on the crystal's structure and ground state.", "The gap in r²SCAN is typically 20 to 30% too narrow, by our tests."], "caution": "Some of these results are doubtful; see the notes after them.", "structure": {"cell": {"a": 7.148, "b": 21.424, "c": 10.031}, "sites": [["Zn", "16b", 0.0017, 0.1696, 0], ["Be", "8a", 0, 0, 0.0005], ["Be", "8a", 0, 0, 0.4999], ["Be", "16b", 0.0009, 0.1656, 0.4991], ["S", "16b", 0.0018, 0.2576, 0.1332], ["S", "16b", 0.0161, 0.4212, 0.6233], ["S", "16b", 0.0162, 0.0825, 0.6174]], "relaxed_in": "r²SCAN", "starting_structure": "a calculated one from the Alexandria database"}, "values": {"host_band_gap_eV": 4.1, "stable_charges": [2, 0, -1, -2], "transition_levels": [{"charges": "+2/0", "above_valence_band_eV": 1.64, "below_conduction_band_eV": 2.46}, {"charges": "0/-1", "above_valence_band_eV": 3.86, "below_conduction_band_eV": 0.24}, {"charges": "-1/-2", "above_valence_band_eV": 3.94, "below_conduction_band_eV": 0.16}]}, "ground_state": {"method": "r²SCAN", "program": "our DFT code", "energy_above_hull_meV_per_atom": 19, "magnetic_order": "none"}, "notes_on_the_results": {"notes": ["Charges from +2 to −4 were calculated, in a supercell of 72 atoms whose images lie 10.0 Å apart. There, at one mean-value k-point, away from Γ, VASP relaxed 22 defect structures with PBEsol, and then, with r²SCAN, the best at each charge that the defect held. A relaxation stops, often at its first step in the second functional, once it is predicted to gain under 4 meV more in the first or 8 meV in the second, and that gain is counted. One that runs out of steps may have up to 50 meV left. The size correction (after Kumagai and Oba) uses a static permittivity of 7.7 to 7.8 by axis. Of three sites it is on the one that is lowest at a charge of +2, by 0.08 and 0.13 eV in PBEsol. Its other charges were started only there, and on another site its levels may differ.", "VASP then ran HSE06 on five of the defect's structures and on the perfect cell, with the atoms held. Those are the states that were stable in r²SCAN or might become so, and the hybrid hasn't tested any other charge. The valence-band top is the perfect cell's highest level, moved by r²SCAN's step from its k-point to the true top, and the gap of 4.1 eV is HSE06's by our DFT code.", "As the Fermi level rises through the gap, the defect's charge goes from +2 to 0, then −1, then −2. (+2/0) lies 1.64 eV above the valence-band top and 2.46 eV below the conduction-band bottom. It takes more than one electron at once (negative U), and there the charge +1 lies 0.26 eV higher. (0/−1) lies 3.86 eV above the valence-band top and 0.24 eV below the conduction-band bottom. (−1/−2) lies 3.94 eV above the valence-band top and 0.16 eV below the conduction-band bottom.", "Counting from the valence-band top, the study from r²SCAN's energies, in the same gap, has (+2/0) at 1.59 eV; (0/−1) at 3.81 eV; (−1/−2) at 3.95 eV.", "At a charge of +2, its 2 nearest Be (at first 2.09 Å away) move about 0.5 Å outwards, and its 2 nearest Zn (at first 2.30 Å away) move about 0.45 Å outwards. At a charge of 0, its 2 nearest Be (at first 2.09 Å away) move about 0.15 Å outwards, and its 2 nearest Zn (at first 2.30 Å away) move about 0.6 Å inwards. At a charge of −1, with one unpaired electron and 67% of the atoms' spin on two Be and two Zn, its 2 nearest Be (at first 2.09 Å away) move about 0.05 Å inwards, and its 2 nearest Zn (at first 2.30 Å away) move about 0.75 Å inwards. At a charge of −2, one Zn atom nearby moves 1.1 Å towards the site, and then has 1 Be at 2.29 Å, 2 S at 2.57 to 2.61 Å and 1 Zn at 2.63 Å, while one other Zn atom moves 1.1 Å towards the site.", "That near the conduction-band bottom, and at so high a charge, (−1/−2) may not lie in the gap at all, given the error of the correction for the cell's size.", "The charge −1 is stable by only 0.04 eV, which is within this method's error, so it may not be stable at all. HSE06 often makes so wide a gap too narrow, by a few tenths of an eV or, in the widest, by over 2 eV, so levels may lie further from one edge or both than is given, and one just inside the true gap may be missed."]}, "run_times": {"this_property": ["Our DFT code, r²SCAN single point (24 atoms, 32 k-points): 13 s on 4 vCPUs (Intel Xeon).", "Our DFT code, HSE06 single point with band energies (24 atoms, 15 k-points, bands at 1 k-point): 45 s on 16 vCPUs (AMD EPYC).", "Our DFT code, r²SCAN single point with band energies (24 atoms, 63 k-points, bands at 4 k-points): 18 s on 4 vCPUs (Intel Xeon).", "Our DFT code, r²SCAN DFPT Γ-point phonons, permittivity and Born charges with their ground state (24 atoms, 32 k-points, further k-points of its own for the field's response): 78 s on 16 vCPUs (AMD EPYC).", "pydefect, finite-size charge corrections, 28 runs: 2 to 4 s each on 4 vCPUs (AMD EPYC), summing to 78 s.", "Its runs, timed or not, include those on the perfect crystal, and the semilocal search for the defect's structures."]}}